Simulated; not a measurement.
{"compound": "C16H48SSi8", "formula": "C16H48SSi8", "g_per_mol": 497.3, "smiles": "C[Si](C)(C)[Si]1([Si](C)(C)C)S[Si]([Si](C)(C)C)([Si](C)(C)C)[Si](C)(C)[Si]1(C)C", "crystal": "The start is a measured structure (at 296 K, Xiao et al., 2013, doi:10.1039/c2dt32406g; COD 7022346). As it's used here, it's in P2/c and is made of molecules, with 2 C16H48SSi8 in a primitive cell.", "method": "Plane-wave PAW DFT in VASP 6.6.1, at 520 eV, without spin–orbit coupling. rev-vdW-DF2 relaxed the crystal, with its cell and in its starting symmetry unless a mode at Γ proved clearly unstable, and the free molecule. r²SCAN-D4, r²SCAN+rVV10 and, in all but the dearest crystals, PBE0-D4 are single points on those structures. The compound is taken to stay this crystal and to evaporate whole: melting, other crystal forms, the loss of a ligand and decomposition weren't calculated, so a value doesn't show that it can be sublimed. Each molecule is in a cube that keeps it over 9 Å from its images, with a dipole correction. The crystal's k-mesh is 2×2×1 for its energies, in a primitive cell of 8.6×12.9×14.3 Å, and repeats over at least 10.5 Å for its relaxation. PBE0's exact exchange is cut off at 7 Å in both phases. No larger or smaller molecule was tried in the vapour. Its vibrations weren't calculated, so it has no vapour pressure, and the crystal's stability is untested.", "known_errors": ["In a check against measurements, rev-vdW-DF2 met our marks for enthalpies and temperatures, but missed our mark for changes between like compounds. They're mostly halides, carbonyls, cyclopentadienyls and β-diketonates, with no amide or alkoxide. Some vibrations, single points and gases' shapes were redone after its first scores.", "On 69 measured crystals the enthalpy's mean error was 13% in rev-vdW-DF2, 13% in r²SCAN-D4, 19% in r²SCAN+rVV10 and 11% in PBE0-D4, with biases of +8%, +3%, +17% and +3%. Part of that is the measurements', as two of one compound differ by 13% on average, in the 39 that have several. In rev-vdW-DF2 the change between 92 like pairs was off by 14 kJ/mol (81% of its mean size), with the right sign in 40 of the 53 changes of 10 kJ/mol or more.", "On 29, the kelvins at which a measured pressure is reached were off by 8%, 12%, 8% and 12%, in that order of methods, and the pressures by a mean 1.0, 1.6, 1.0 and 1.7 powers of ten. For the 16 metal-organics, hypothetical packings included, log10 of the calculated pressure over the measured one averaged +1.2, +1.9, +0.1 and +2.4, and 9 M(acac)3's entropies of sublimation were 12 to 20% too high, which r²SCAN+rVV10's high enthalpies offset.", "Hypothetical packings were off by 24% in 25 enthalpies and 15% in 6 temperatures, in rev-vdW-DF2. The worst temperature, ZrBr4's, was off by -44%.", "A second DFT program, our DFT code, repeated 44 early crystals' static energies on the same structures. It differed by a mean 1.5% in r²SCAN+rVV10, but was always lower in rev-vdW-DF2: by 4 to 7% for compounds with carbon, and by up to 18% for halides.", "In small crystals, 680 eV (six tested) or finer grids (five) moved the static energies by 0.6% at most. Another 3 Å on the least vacuum and the mesh's least repeat (eleven) moved them by up to 0.3%, or 2% in SbI3. A larger cell for the vibrations moved six crystals' entropies by up to 1.6%, and their lowest optical modes by up to 7%, but in 39 whose first cell had forces of over 0.04 eV/Å it moved the entropy by up to 6%, and in 17 of those a low mode by 10 to 58%. ", "For a random 30 early molecules of over 35 atoms, a longer search of the gas's shapes, from another seed, gained at most 0.6 kJ/mol (0.3% of the static energy). "], "spin": {"net_unpaired_electrons": "0", "about": "No other spin of the crystal's own molecule was calculated."}, "sublimation": [{"change": "C16H48SSi8, crystal → C16H48SSi8, gas", "static_energy_kJ_per_mol": {"rev-vdW-DF2": 137.9, "r²SCAN-D4": 117.7, "r²SCAN+rVV10": 134.0, "PBE0-D4": 115.4, "range": "22.5 kJ/mol, 18% of their mean size"}, "enthalpy_at_298_K_kJ_per_mol_guessed_as_2RT_less": {"rev-vdW-DF2": 132.9, "r²SCAN-D4": 112.7, "r²SCAN+rVV10": 129.1, "PBE0-D4": 110.4, "range": "22.5 kJ/mol, 19% of their mean size"}}], "parts_of_the_first_static_energy_kJ_per_mol": {"parting_the_rigid_molecules_in_rev-vdW-DF2": 145.6, "their_relaxing_in_the_gas_in_rev-vdW-DF2": -7.7, "the_D4_term_of_r²SCAN-D4": 91.2, "the_D4_term_of_PBE0-D4": 141.7}, "in_rev-vdW-DF2": {"mean_bonds_Å": {"measured": {"Si–S": 2.176, "Si–C": 1.869, "Si–Si": 2.346}, "relaxed_crystal": {"Si–S": 2.21, "Si–C": 1.891, "Si–Si": 2.36}, "gas": {"Si–S": 2.198, "Si–C": 1.892, "Si–Si": 2.36}}, "crystal": {"density_g_per_cm3": 1.062, "short_contacts_between_molecules_Å": {"C···H": 2.87, "H···H": 2.33, "C···C": 3.67}, "space_group": "P2/c", "hall_symbol": "-P 2yc", "cell_Å_and_degrees": [12.946, 8.629, 16.873, 90.0, 124.399, 90.0], "fractional_sites": "S 0.5000 0.6042 0.2500; Si 0.1899 0.7289 0.1941; Si 0.2598 0.6674 0.9977; Si 0.4041 0.0152 0.1746; Si 0.3373 0.7547 0.1547; C 0.2479 0.8188 0.3145; C 0.0429 0.8334 0.0979; C 0.1529 0.5186 0.1990; C 0.1991 0.4627 0.9788; C 0.3934 0.6699 0.9827; C 0.1301 0.7971 0.9036; C 0.4320 0.0786 0.0807; C 0.2909 0.1575 0.1726; H 0.2697 0.9429 0.3169; H 0.3327 0.7600 0.3732; H 0.1752 0.8088 0.3293; H 0.0039 0.7815 0.0266; H 0.0618 0.9566 0.0938; H 0.9702 0.8273 0.1127; H 0.0857 0.5089 0.2194; H 0.2382 0.4544 0.2524; H 0.1115 0.4601 0.1292; H 0.1626 0.4246 0.9049; H 0.1227 0.4523 0.9891; H 0.2741 0.3819 0.0287; H 0.4249 0.7889 0.9842; H 0.3649 0.6170 0.9136; H 0.4737 0.6038 0.0408; H 0.1062 0.7643 0.8318; H 0.1580 0.9201 0.9152; H 0.0442 0.7870 0.9022; H 0.3460 0.0733 0.0074; H 0.5037 0.0066 0.0827; H 0.4655 0.1996 0.0947; H 0.3318 0.2749 0.1880; H 0.2717 0.1302 0.2269; H 0.2010 0.1605 0.1016"}, "gas": {"C16H48SSi8": {"search": "The learned potential OrbMol-v2 relaxed 32 shaken starts, with any groups turned, and no other isomer tried. DFT relaxed the shape that it has in the crystal's start, and the potential's lowest. They ended within 0.3 kJ/mol.", "dipole_D": 1.73, "structure_Å": "S -0.381 -1.151 -0.786; Si -0.869 1.714 -2.963; Si 2.523 -0.182 -2.723; Si -3.029 -1.349 1.678; Si 0.619 -2.469 2.447; Si 1.321 1.980 0.303; Si -0.220 1.352 1.970; Si 0.662 0.637 -1.524; Si -0.740 -0.871 1.365; C 0.022 3.005 -4.020; C -1.660 0.416 -4.082; C -2.253 2.560 -1.995; C 1.961 -1.103 -4.273; C 3.501 -1.378 -1.637; C 3.634 1.260 -3.236; C -3.376 -3.178 1.352; C -4.062 -0.321 0.478; C -3.528 -0.938 3.456; C 0.091 -2.662 4.254; C 0.435 -4.122 1.554; C 2.444 -1.983 2.389; C 3.092 1.607 0.874; C 1.229 3.823 -0.147; C -1.738 2.490 1.920; C 0.504 1.421 3.725; H 0.780 2.540 -4.670; H 0.529 3.761 -3.399; H -0.697 3.532 -4.669; H -2.137 -0.375 -3.482; H -0.922 -0.064 -4.743; H -2.435 0.879 -4.716; H -2.989 2.994 -2.694; H -1.878 3.374 -1.356; H -2.785 1.838 -1.356; H 2.825 -1.569 -4.776; H 1.478 -0.425 -4.995; H 1.243 -1.901 -4.026; H 3.946 -0.867 -0.769; H 4.319 -1.839 -2.215; H 2.850 -2.184 -1.264; H 4.499 0.892 -3.814; H 4.025 1.803 -2.361; H 3.095 1.984 -3.867; H -2.882 -3.822 2.097; H -3.021 -3.480 0.354; H -4.460 -3.376 1.402; H -3.733 -0.489 -0.560; H -3.983 0.756 0.693; H -5.126 -0.603 0.549; H -4.593 -1.175 3.621; H -3.385 0.131 3.681; H -2.940 -1.516 4.187; H 0.746 -3.385 4.769; H -0.943 -3.034 4.333; H 0.150 -1.708 4.800; H 0.686 -4.015 0.486; H -0.591 -4.514 1.620; H 1.115 -4.872 1.992; H 3.060 -2.780 2.839; H 2.645 -1.052 2.940; H 2.781 -1.848 1.349; H 3.336 2.210 1.765; H 3.824 1.855 0.089; H 3.223 0.548 1.138; H 1.539 4.444 0.710; H 0.211 4.126 -0.434; H 1.903 4.055 -0.988; H -2.489 2.183 2.666; H -2.220 2.487 0.932; H -1.440 3.527 2.149; H -0.219 1.037 4.463; H 0.743 2.462 4.001; H 1.426 0.827 3.813"}}}, "run_times": ["r²SCAN single point on a molecule, to choose its spin, in VASP (73 atoms): 58 s on 32 vCPUs (AMD EPYC).", "rev-vdW-DF2 relaxation of a crystal and its cell in VASP (146 atoms): 813 s on 16 vCPUs (Intel Xeon).", "single points on a crystal, up to r²SCAN+rVV10, in VASP (146 atoms): 311 s on 16 vCPUs (AMD EPYC).", "single points on a crystal, up to PBE0, in VASP (146 atoms): 1,636 s on 16 vCPUs (AMD EPYC).", "rev-vdW-DF2 single point on a molecule in its crystal's shape, in VASP (73 atoms): 208 s on 32 vCPUs (AMD EPYC).", "a search of a molecule's shapes, with the learned potential OrbMol-v2 (73 atoms): 145 s on 8 vCPUs (Intel Xeon).", "rev-vdW-DF2 relaxation of a molecule in VASP, 2 runs (73 atoms): 303 to 415 s each on 32 vCPUs (AMD EPYC).", "single points on a molecule, up to r²SCAN+rVV10, in VASP (73 atoms): 413 s on 32 vCPUs (AMD EPYC).", "single points on a molecule, up to PBE0, in VASP (73 atoms): 815 s on 32 vCPUs (AMD EPYC)."]}